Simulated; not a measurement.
{"formula": "Ba2Co5P4", "space_group": "C2/m", "property": "Bader charges", "method": {"name": "r²SCAN, with Bader's analysis of the density", "program": "our DFT code", "known_error": "In our tests on over 100 crystals, our DFT code's and VASP's mean charges of an element differed by 0.01 e in the median, and by about 0.3 e at most, in perchlorates, where our DFT code's match a calculation with all the electrons."}, "notes": ["Sites are numbered by element in the order of the structure's list, and are given only where an element's atoms differ by 0.05 e or more.", "A Bader charge is not an oxidation state: in a salt it's usually smaller, and in an alloy it also counts how the atoms share the space.", "Our own script averages the atoms' charges, and gives any maximum of the density on a bond between two like atoms of a non-metal or metalloid to those atoms.", "Electrons between the atoms, as in an electride, count as an atom's unless the density has a maximum there.", "The remaining notes are on the crystal's structure and ground state.", "r²SCAN puts the magnetic metals Cr, Fe and Co too low in energy beside many of their compounds, so one that has been made can seem unstable, most of all where that element is among its competing phases.", "r²SCAN can give a metal moments that are too large, or that the real one lacks, and can choose the wrong order."], "values": {"mean_charges_e": {"Ba": 1.25, "Co": 0.11, "P": -0.76}, "charges_of_unlike_sites_e": {"Co1": 0.23, "Co2": 0.16, "Co3": 0.01, "P1": -0.95, "P2": -0.57}, "mean_basin_volumes_Å3": {"Ba": 25.1, "Co": 11.5, "P": 18.8}}, "structure": {"cell": {"a": 11.724, "b": 3.733, "c": 9.613, "beta": 119.59}, "sites": [["Ba", "4i", 0.3229, 0, 0.3597], ["Co", "2a", 0, 0, 0], ["Co", "4i", 0.1652, 0, 0.9241], ["Co", "4i", 0.4703, 0, 0.8097], ["P", "4i", 0.0276, 0, 0.3027], ["P", "4i", 0.3604, 0, 0.9483]], "relaxed_in": "r²SCAN", "starting_structure": "a calculated one, made by putting other elements into a structure from the Materials Project or the Crystallography Open Database and relaxing it with the learned potential PET-OMat"}, "ground_state": {"method": "r²SCAN", "program": "our DFT code", "energy_above_hull_meV_per_atom": 60, "magnetic_order": "antiferromagnetic"}, "run_times": {"this_property": ["Our DFT code, r²SCAN single point with Bader charges (22 atoms, 270 k-points, spin-polarised): 1.8 min on 16 vCPUs (AMD EPYC)."]}}